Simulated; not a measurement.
{"formula": "LiBaBO3", "space_group": "P2_1/c", "property": "refractive index and optical absorption", "method": {"name": "r²SCAN by independent particles, moved to HSE06's gap, without excitons, local fields, phonons or spin–orbit coupling", "program": "dft", "known_error": "In our tests on 54 crystals with direct gaps over 1.2 eV, it missed the refractive index measured below the gap by 3% on average, while Abbe numbers were about a quarter too high, and absorption near the edge was often only half the measured."}, "notes": ["The onsets share the error of HSE06's gap. In our tests on 19 crystals other than halides to which it gave over 6 eV, HSE06 missed the measured gap, mostly an edge of absorption, by 0.65 eV on average, and was usually too narrow.", "Coordinates of k are in the reciprocal axes of the conventional cell.", "The remaining notes are on the crystal's structure and ground state.", "The gap in r²SCAN is typically 20 to 30% too narrow, by our tests."], "values": {"refractive_index_at_long_wavelengths": 1.72, "electronic_permittivity": 2.95, "refractive_index_at_589_nm": 1.74, "refractive_index_at_589_nm_by_polarisation": {"at 27° from a": 1.7, "along b": 1.74, "at 55° from c": 1.76}, "birefringence_at_long_wavelengths": 0.059, "birefringence_at_589_nm": 0.062, "abbe_number": 59, "onset_of_direct_absorption_at_1_per_μm_eV": 6.92, "onset_above_band_gap_eV": 0.77, "onset_of_direct_absorption_at_10_per_μm_eV": 7.52, "direct_absorption_at_589_nm_per_μm": 0, "efficiency_of_an_ideal_solar_cell_0.5_μm_thick_by_direct_absorption_percent": 0.0}, "structure": {"cell": {"a": 6.479, "b": 7.114, "c": 7.414, "beta": 117.75}, "sites": [["Li", "4e", 0.0957, 0.071, 0.1974], ["Ba", "4e", 0.3239, 0.6394, 0.1644], ["B", "4e", 0.2104, 0.1635, 0.9172], ["O", "4e", 0.0136, 0.1624, 0.7277], ["O", "4e", 0.2566, 0.0054, 0.0381], ["O", "4e", 0.354, 0.1818, 0.4758]], "relaxed_in": "r²SCAN", "starting_structure": "a measured one from the Crystallography Open Database"}, "ground_state": {"method": "r²SCAN", "program": "dft", "energy_above_hull_meV_per_atom": 0, "magnetic_order": "none"}, "notes_on_the_results": {"notes": ["Every transition is moved up by 1.11 eV, which makes the least direct gap 6.15 eV, as in HSE06. That is also its band gap.", "The transition across r²SCAN's least direct gap, at the zone-boundary point k = (0.5, 0, 0), is forbidden or nearly so: its Kane energy 2|p|²/m is under 0.01 eV. The first transition at that point whose mean Kane energy is 1 eV or more lies 1.98 eV higher.", "Direct absorption that is under 1 per μm, but can still matter in a thick piece, begins at the least direct gap of 6.15 eV.", "Some polarisation reaches 1 per μm at 6.76 eV, and at 7.06 eV all of them do, a spread of 0.30 eV. The first polarisation lies perpendicular to the bc plane and the last at 13° from c, 80° apart.", "Up to 13 eV, the mean ε₂, smoothed, has peaks of 3.4 at 8.8 eV and 3.7 at 10.9 eV."]}, "run_times": {"this_property": ["HSE06 single point with band energies (24 atoms, 20 k-points, bands at 6 k-points): 24 s on 16 vCPUs (AMD EPYC).", "r²SCAN single point with independent-particle optics, 2 runs (24 atoms, 56 k-points): 29 s (1 k-point for the optics, 64 empty bands) and 14 min (88 empty bands) on 4 vCPUs (AMD EPYC).", "Together these used 63 vCPU-minutes."]}}